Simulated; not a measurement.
{"series": "CF3C(O)CC(CF)O* → CC(O)CC(CF3)O* + F*, on the clean faces of conductors", "what_changes": "the face", "about": "These values are gathered from the members' own records, and the series may have further members that aren't given here. A pair of members is compared in the methods that have both. The methods disagree on it if two put it in opposite orders, each by more than any stated margin, and it's otherwise too close to tell if one is within that margin. Signs are counted likewise. A percentage is null where the mean size is within the margin. Agreement between methods doesn't show that they're right.", "quantities": [{"quantity": "the reaction's energy, in eV", "methods_and_checks": ["Plane-wave PAW DFT. rev-vdW-DF2 made the structures and vibrations, from starts that learned potentials proposed, and r²SCAN+rVV10, optB88-vdW and RPBE are single points on those structures. optB88-vdW is close kin to rev-vdW-DF2, so their agreement shows little, and RPBE has no dispersion, so it binds large fragments too weakly. A star marks what is adsorbed. Each fragment is alone in its cell on a clean face, where a film that grows is crowded and rough. Energies are electronic, with no zero-point energy unless they say so. Against 9 binding energies of H, O and small molecules on Ru, Rh and Ir, derived from measurements, the mean absolute error was 0.33 eV (29% of the mean size) in rev-vdW-DF2, 0.49 (43%) in r²SCAN+rVV10, 0.33 (29%) in optB88-vdW and 0.29 (25%) in RPBE. In rev-vdW-DF2, all of them were too strong. RPBE's error is mostly that of NH₃ and two alkanes, which it binds too weakly or not at all. In rev-vdW-DF2, 7 differences between them of over 0.2 eV (0.61 on average) were 25% off, and 100% had the right sign. So rev-vdW-DF2 missed our pass mark (0.2 eV and 25%, with differences under 50% off and 85% right in sign). Trends between faces are barely tested. No measured case had a halogen, a precursor or a large ligand, or was on Mo or a compound."], "members": [{"member": "θ-CuAl₂(001)", "note": "CF3C(O)CC(CF)O* moves an atom of the slab by 0.89 Å, so it doesn't simply lie on the face as that was cut. CC(O)CC(CF3)O* moves distant atoms of the slab by up to 0.53 Å, so its energy may include a change of the face itself.", "rev-vdW-DF2": -1.88, "r²SCAN+rVV10": -1.74, "optB88-vdW": -1.92, "RPBE": -2.01}, {"member": "θ-CuAl₂(101)", "rev-vdW-DF2": -2.18, "r²SCAN+rVV10": -2.39, "optB88-vdW": -2.17, "RPBE": -2.13}], "agreement": {"margin": 0.05, "all methods but RPBE": {"on_each_member's_sign": {"agree": 2, "disagree": 0}, "on_each_pair's_order": {"agree": 1, "disagree": 0}}, "all methods": {"on_each_member's_sign": {"agree": 2, "disagree": 0}, "on_each_pair's_order": {"agree": 1, "disagree": 0}}, "r²SCAN+rVV10 against rev-vdW-DF2": {"on_each_member's_sign": {"agree": 2, "disagree": 0}, "on_each_pair's_order": {"agree": 1, "disagree": 0}, "mean_difference": -0.035, "mean_absolute_difference_as_percent_of_the_mean_size": 8.6, "mean_absolute_difference_in_changes_between_members_as_percent_of_their_mean_size": 116.7}, "optB88-vdW against rev-vdW-DF2": {"on_each_member's_sign": {"agree": 2, "disagree": 0}, "on_each_pair's_order": {"agree": 1, "disagree": 0}, "mean_difference": -0.015, "mean_absolute_difference_as_percent_of_the_mean_size": 1.2, "mean_absolute_difference_in_changes_between_members_as_percent_of_their_mean_size": 16.7}, "RPBE against rev-vdW-DF2": {"on_each_member's_sign": {"agree": 2, "disagree": 0}, "on_each_pair's_order": {"agree": 1, "disagree": 0}, "mean_difference": -0.04, "mean_absolute_difference_as_percent_of_the_mean_size": 4.4, "mean_absolute_difference_in_changes_between_members_as_percent_of_their_mean_size": 60.0}}}, {"quantity": "the barrier, as the rise from the reactants to the highest of them, the top and the products, in eV", "methods_and_checks": ["Plane-wave PAW DFT. rev-vdW-DF2 made the structures and vibrations, from starts that learned potentials proposed, and r²SCAN+rVV10, optB88-vdW and RPBE are single points on those structures. optB88-vdW is close kin to rev-vdW-DF2, so their agreement shows little, and RPBE has no dispersion, so it binds large fragments too weakly. A star marks what is adsorbed. Each fragment is alone in its cell on a clean face, where a film that grows is crowded and rough. Energies are electronic, with no zero-point energy unless they say so. Against 15 barriers of small molecules on Ru, Rh, Ir and NiAl, derived from measurements (three are those of functionals that match molecular beams, one of them RPBE), the mean absolute error was 0.41 eV (46% of the mean size) in rev-vdW-DF2, 0.50 (55%) in r²SCAN+rVV10, 0.35 (39%) in optB88-vdW and 0.16 (18%) in RPBE. On average rev-vdW-DF2 put the 7 from the gas 0.56 eV (77%) too low, the 5 splittings on the surface 0.29 eV (31%) too low and the 3 recombinations 0.28 eV (22%) too high. In rev-vdW-DF2, 29 differences between them of over 0.2 eV (0.87 on average) were 58% off, and 86% had the right sign. So rev-vdW-DF2 missed our pass mark (0.2 eV and 25%, with differences under 50% off and 85% right in sign). RPBE met it. Trends between faces are barely tested. No measured case had a halogen, a precursor or a large ligand, or was on Mo or a silicide."], "members": [{"member": "θ-CuAl₂(001)", "note": "CF3C(O)CC(CF)O* moves an atom of the slab by 0.89 Å, so it doesn't simply lie on the face as that was cut. CC(O)CC(CF3)O* moves distant atoms of the slab by up to 0.53 Å, so its energy may include a change of the face itself.", "rev-vdW-DF2": 0.31, "r²SCAN+rVV10": 0.41, "optB88-vdW": 0.28, "RPBE": 0.3}, {"member": "θ-CuAl₂(101)", "rev-vdW-DF2": 0.23, "r²SCAN+rVV10": 0.23, "optB88-vdW": 0.27, "RPBE": 0.2}], "agreement": {"margin": 0.05, "all methods but RPBE": {"on_each_member's_sign": {"agree": 2, "disagree": 0}, "on_each_pair's_order": {"agree": 0, "disagree": 0, "too_close_to_tell": 1}}, "all methods": {"on_each_member's_sign": {"agree": 2, "disagree": 0}, "on_each_pair's_order": {"agree": 0, "disagree": 0, "too_close_to_tell": 1}}, "r²SCAN+rVV10 against rev-vdW-DF2": {"on_each_member's_sign": {"agree": 2, "disagree": 0}, "on_each_pair's_order": {"agree": 1, "disagree": 0}, "mean_difference": 0.05, "mean_absolute_difference_as_percent_of_the_mean_size": 18.5, "mean_absolute_difference_in_changes_between_members_as_percent_of_their_mean_size": 125.0}, "optB88-vdW against rev-vdW-DF2": {"on_each_member's_sign": {"agree": 2, "disagree": 0}, "on_each_pair's_order": {"agree": 0, "disagree": 0, "too_close_to_tell": 1}, "mean_difference": 0.005, "mean_absolute_difference_as_percent_of_the_mean_size": 13.0, "mean_absolute_difference_in_changes_between_members_as_percent_of_their_mean_size": 87.5}, "RPBE against rev-vdW-DF2": {"on_each_member's_sign": {"agree": 2, "disagree": 0}, "on_each_pair's_order": {"agree": 1, "disagree": 0}, "mean_difference": -0.02, "mean_absolute_difference_as_percent_of_the_mean_size": 7.4, "mean_absolute_difference_in_changes_between_members_as_percent_of_their_mean_size": 25.0}}}]}